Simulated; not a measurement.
{"material": "amorphous SiO₂/largely crystalline HfO₂ with an oxide layer of 75% Ba and 25% W", "family": "dipole layers between amorphous silica and largely crystalline hafnia", "design": {"dopant": "W", "codopant": "Ba", "share": 75}, "added_cations_1e14_per_cm2": {"Ba": 5.44, "W": 1.81}, "method": "Learned potentials made this structure. NEP89 quenched the two films, and PET-MAD relaxed them, and then, with every mass set to 25 u, melted the middle of the stack at 5000 K, held it at 3200 K for 4.5 ps, cooled it to 1400 K in 9 ps and then to 100 K, and relaxed it. r²SCAN at 500 eV (PAW, Γ point, dipole correction) then relaxed it for up to 12 steps, towards 0.12 eV/Å. Atoms tagged 0 stayed where the potentials put them, and those tagged 2 moved as one body. The undoped stacks' and crystalline oxides' values were calculated beforehand in the DFT code, with the same PAW files. A threshold shift is the vacuum step of a blank, which is the same stack with a layer of HfO₂, less this stack's.", "check_against_measurements": "This method missed its check: for six elements, differences between mean shifts were 0.32 V off, where 0.25 was allowed and predicting no change gives 0.44. That supports a large change's direction, and not its size. The other quantities are unchecked. No measured shift was compared for Ba. No measured shift was compared for W.", "limits": "There is no silicon channel, gate metal or fixed charge, and the layer was put at the interface by hand. The potentials have no explicit long-range electrostatics. PET-MAD's energies favour large dipoles more than r²SCAN's do, so it probably exaggerates differences between layers. The slab's free faces can set its gap. The melt's height is fixed by an assumed volume for each oxide, which the added thickness mostly repeats.", "note": "This is one small glass. Its step scatters from glass to glass by 0.6 to 1.2 V, depending on the layer, so only the mean of many is a prediction. A state's shares are as the DFT code divides it among the atoms, and another division would give other shares.", "zero_of_the_shifts": "The blank only adds HfO₂ to HfO₂, which should shift nothing, yet its vacuum step lies 0.26 ± 0.05 V from that of the stack with no layer, for an unknown cause. So the zero of these shifts is unsure by about that much, and those from the blank were mostly more negative than the measured ones.", "threshold_shift_of_all_cells_V": {"mean": -1.109, "standard_error": 0.077, "cells": 126, "mean_from_the_stack_with_no_layer": -0.844}, "r2SCAN": {"vacuum_step_hafnia_less_silica_eV": -1.354, "slab_gap_eV": 2.865, "highest_filled_state_shares": {"O": 0.92, "Si": 0.03, "Hf": 0.0, "W": 0.0, "Ba": 0.06}, "lowest_empty_state_shares": {"O": 0.47, "Si": 0.0, "Hf": 0.51, "W": 0.01, "Ba": 0.0}, "threshold_shift_V": -0.205, "largest_force_left_eV_per_angstrom": 0.085, "dopants": {"Ba": {"effective_coordination_number": 5.83, "oxygen_bond_angstrom": 2.738, "share_of_its_oxygens_on_Si": 0.43, "share_of_its_oxygens_on_Hf": 0.47}, "W": {"effective_coordination_number": 3.95, "oxygen_bond_angstrom": 1.793, "share_of_its_oxygens_on_Si": 0.0, "share_of_its_oxygens_on_Hf": 0.5}}, "Si_O_Si_bridges": 44, "oxygens_on_one_Si": 8, "O_O_bonds": 0}, "structure_from_the_learned_potentials": {"cell_angstrom": [10.5, 10.5, 30.0], "elements": "O O Si O O O O Si Si O O Si O O O Si O O Si Si Si O O Si O O O Si O O Si Si O O O O O Si Si O O O Si Si O O Si O O Si O O O O O O O O O Si O Si Si O O O O Si Si O O Si O Hf O Hf O Hf Hf O O Hf Hf O O O O Hf O O O O O O O Hf O Hf O Hf O Hf O O Hf O O Hf O O O Hf O Hf O O O O O Hf O O O Hf O O O O Hf Hf O Hf Hf Hf O O O Hf O O O O O Hf O W O O Ba Ba O O O Ba Ba Ba O W Ba O O O O O", "tags": "01110100010100111001001000001100110001001010111011101010000110101111011111221112112122221122211211111212211122222222111112111212122112122221122211111111111111111111", "positions_angstrom": [[2.293, 9.936, 7.189], [7.254, 0.008, 10.455], [4.754, 8.075, 12.475], [3.106, 4.998, 10.947], [10.026, 10.475, 7.395], [10.226, 6.487, 12.477], [7.614, 9.796, 6.086], [3.198, 8.731, 6.595], [0.568, 2.601, 8.662], [4.434, 6.441, 12.652], [9.346, 1.275, 5.298], [3.791, 1.358, 11.208], [1.461, 1.271, 8.67], [9.196, 4.045, 5.429], [5.614, 4.259, 11.475], [6.65, 6.552, 9.649], [6.297, 8.511, 11.986], [6.15, 9.936, 8.241], [1.002, 10.329, 8.089], [7.27, 4.453, 11.687], [3.392, 6.002, 7.471], [3.493, 7.612, 7.748], [7.456, 4.816, 13.215], [0.441, 7.893, 5.795], [5.853, 1.203, 6.28], [0.282, 7.858, 7.436], [1.754, 5.787, 7.538], [6.083, 5.442, 6.737], [7.284, 8.015, 9.593], [4.727, 0.378, 10.298], [0.398, 6.431, 8.247], [9.341, 2.633, 6.218], [7.614, 5.596, 10.544], [3.532, 2.594, 10.166], [2.081, 8.043, 5.523], [0.166, 2.857, 7.12], [4.703, 9.292, 6.113], [2.998, 3.991, 9.63], [6.062, 10.117, 6.625], [10.09, 9.16, 5.214], [4.876, 8.476, 16.597], [6.029, 2.026, 8.74], [4.623, 7.342, 15.418], [9.2, 10.286, 5.989], [1.424, 9.392, 9.436], [1.473, 3.844, 9.188], [2.163, 9.384, 10.899], [9.614, 5.577, 7.651], [0.167, 3.266, 12.21], [4.601, 5.504, 11.351], [9.832, 2.542, 9.676], [6.267, 6.156, 8.18], [4.859, 8.361, 14.072], [4.55, 5.86, 6.27], [2.389, 0.443, 11.346], [10.116, 6.56, 5.283], [7.469, 5.895, 5.964], [5.995, 3.833, 6.741], [8.076, 2.392, 7.198], [6.066, 0.527, 9.437], [3.57, 8.671, 11.5], [9.087, 5.544, 6.074], [9.578, 2.441, 11.315], [3.85, 4.76, 8.441], [8.94, 8.491, 11.427], [9.564, 0.947, 11.838], [5.168, 6.593, 10.312], [10.321, 7.551, 11.304], [6.465, 2.39, 7.223], [8.002, 3.046, 11.397], [0.194, 6.814, 9.831], [7.477, 8.96, 10.887], [6.573, 7.036, 20.944], [9.682, 0.179, 19.179], [4.558, 0.606, 22.777], [8.05, 1.868, 24.356], [9.981, 0.828, 17.107], [1.971, 1.695, 21.076], [4.551, 3.881, 19.786], [6.296, 3.019, 24.785], [5.568, 0.495, 18.626], [6.981, 5.217, 17.066], [9.796, 4.454, 23.254], [8.239, 4.942, 18.742], [4.558, 5.856, 22.771], [9.803, 0.577, 24.73], [1.047, 0.611, 22.772], [4.552, 7.115, 24.353], [0.518, 6.023, 18.652], [3.882, 1.992, 20.396], [9.806, 8.269, 24.783], [8.054, 8.584, 22.97], [4.555, 8.583, 22.964], [10.276, 8.916, 18.155], [2.759, 10.302, 21.098], [4.551, 1.868, 24.356], [7.567, 3.334, 16.396], [4.487, 7.139, 20.729], [8.26, 8.527, 16.399], [6.404, 9.146, 17.657], [2.459, 7.142, 20.803], [1.048, 1.869, 24.355], [8.844, 5.88, 16.446], [1.047, 3.335, 22.963], [1.049, 7.119, 24.35], [2.472, 4.168, 20.966], [6.201, 4.308, 21.053], [7.938, 5.382, 20.618], [6.307, 0.578, 24.728], [4.55, 3.33, 22.961], [2.8, 5.826, 24.715], [9.803, 9.706, 23.256], [8.046, 5.861, 22.772], [2.799, 4.449, 23.251], [8.048, 3.334, 22.965], [1.042, 5.859, 22.77], [7.059, 7.148, 18.096], [1.992, 2.678, 15.575], [6.312, 9.802, 21.233], [6.818, 1.938, 17.69], [7.19, 0.242, 16.622], [2.8, 8.266, 24.781], [4.58, 8.714, 19.497], [4.69, 0.071, 20.38], [9.834, 4.663, 21.138], [6.301, 5.826, 24.729], [9.109, 7.076, 20.176], [6.3, 8.268, 24.786], [9.195, 7.142, 18.055], [6.306, 9.701, 23.259], [8.058, 0.611, 22.774], [1.128, 5.709, 20.553], [7.934, 8.594, 20.78], [6.299, 4.453, 23.255], [3.139, 6.781, 15.513], [9.798, 3.02, 24.783], [2.8, 0.577, 24.723], [8.052, 7.116, 24.357], [2.799, 3.018, 24.781], [5.834, 3.706, 18.298], [9.616, 9.768, 21.067], [1.052, 8.586, 22.959], [9.797, 5.827, 24.725], [2.803, 9.702, 23.256], [4.882, 2.072, 16.197], [9.291, 10.049, 16.0], [2.716, 0.522, 17.338], [7.918, 9.497, 19.046], [10.145, 3.535, 17.572], [6.585, 2.064, 13.899], [5.847, 6.226, 15.65], [0.684, 1.508, 19.709], [8.777, 0.424, 14.558], [0.8, 0.847, 13.474], [8.142, 7.025, 14.041], [1.545, 5.041, 13.345], [4.314, 5.785, 19.386], [3.188, 2.122, 16.794], [2.356, 8.226, 17.625], [8.363, 1.723, 18.91], [0.228, 9.287, 15.312], [1.027, 8.595, 11.753], [3.083, 3.271, 18.175], [4.328, 1.726, 12.639]]}, "structure_after_r2SCAN": {"cell_angstrom": [10.5, 10.5, 30.0], "elements": "O O Si O O O O Si Si O O Si O O O Si O O Si Si Si O O Si O O O Si O O Si Si O O O O O Si Si O O O Si Si O O Si O O Si O O O O O O O O O Si O Si Si O O O O Si Si O O Si O Hf O Hf O Hf Hf O O Hf Hf O O O O Hf O O O O O O O Hf O Hf O Hf O Hf O O Hf O O Hf O O O Hf O Hf O O O O O Hf O O O Hf O O O O Hf Hf O Hf Hf Hf O O O Hf O O O O O Hf O W O O Ba Ba O O O Ba Ba Ba O W Ba O O O O O", "tags": "01110100010100111001001000001100110001001010111011101010000110101111011111221112112122221122211211111212211122222222111112111212122112122221122211111111111111111111", "positions_angstrom": [[2.293, 9.936, 7.189], [7.316, 0.023, 10.394], [4.622, 8.172, 12.264], [3.164, 4.959, 10.96], [10.026, 10.475, 7.395], [10.112, 6.53, 12.481], [7.614, 9.796, 6.086], [3.198, 8.731, 6.595], [0.568, 2.601, 8.662], [4.417, 6.544, 12.622], [9.346, 1.275, 5.298], [3.708, 1.396, 11.18], [1.461, 1.271, 8.67], [9.196, 4.045, 5.429], [5.671, 4.29, 11.587], [6.685, 6.537, 9.637], [6.229, 8.565, 11.933], [6.15, 9.936, 8.241], [1.002, 10.329, 8.089], [7.354, 4.517, 11.716], [3.392, 6.002, 7.471], [3.493, 7.612, 7.748], [7.496, 5.034, 13.205], [0.441, 7.893, 5.795], [5.853, 1.203, 6.28], [0.282, 7.858, 7.436], [1.754, 5.787, 7.538], [6.083, 5.442, 6.737], [7.289, 8.009, 9.573], [4.834, 0.449, 10.46], [0.398, 6.431, 8.247], [9.341, 2.633, 6.218], [7.662, 5.565, 10.485], [3.542, 2.557, 10.045], [2.081, 8.043, 5.523], [0.166, 2.857, 7.12], [4.703, 9.292, 6.113], [3.004, 3.988, 9.623], [6.062, 10.117, 6.625], [10.09, 9.16, 5.214], [4.019, 9.228, 16.244], [6.029, 2.026, 8.74], [3.859, 7.989, 15.149], [9.2, 10.286, 5.989], [1.31, 9.362, 9.391], [1.47, 3.848, 9.201], [2.097, 9.355, 10.808], [9.614, 5.577, 7.651], [0.193, 3.276, 12.133], [4.636, 5.512, 11.39], [9.801, 2.561, 9.641], [6.267, 6.156, 8.18], [4.306, 8.776, 13.728], [4.55, 5.86, 6.27], [2.378, 0.392, 11.264], [10.116, 6.56, 5.283], [7.469, 5.895, 5.964], [5.995, 3.833, 6.741], [8.076, 2.392, 7.198], [6.08, 0.542, 9.447], [3.528, 8.585, 11.118], [9.087, 5.544, 6.074], [9.591, 2.438, 11.285], [3.85, 4.76, 8.441], [8.907, 8.517, 11.414], [9.658, 0.924, 11.75], [5.219, 6.556, 10.323], [10.28, 7.56, 11.293], [6.465, 2.39, 7.223], [8.042, 3.083, 11.483], [0.182, 6.803, 9.835], [7.46, 8.982, 10.845], [5.365, 7.954, 20.731], [8.664, 0.98, 19.07], [3.301, 1.558, 22.651], [6.793, 2.82, 24.23], [9.126, 1.606, 16.997], [0.852, 2.621, 20.961], [3.439, 4.722, 19.562], [5.039, 3.971, 24.659], [4.572, 1.16, 18.363], [6.054, 5.947, 16.952], [8.539, 5.406, 23.128], [7.156, 5.753, 18.697], [3.3, 6.808, 22.646], [8.546, 1.53, 24.604], [-0.21, 1.564, 22.647], [3.295, 8.068, 24.227], [-0.568, 6.866, 18.563], [2.752, 2.844, 20.127], [8.548, 9.221, 24.657], [6.796, 9.536, 22.844], [3.298, 9.535, 22.839], [9.289, 9.741, 18.054], [1.564, 11.234, 20.977], [3.294, 2.82, 24.23], [6.649, 4.079, 16.32], [3.256, 7.935, 20.602], [7.439, 9.313, 16.201], [5.574, 9.948, 17.258], [1.265, 7.948, 20.788], [-0.21, 2.821, 24.229], [7.963, 6.6, 16.436], [-0.21, 4.288, 22.838], [-0.208, 8.071, 24.224], [1.243, 4.989, 20.835], [4.954, 5.252, 20.912], [6.729, 6.3, 20.505], [5.05, 1.53, 24.602], [3.293, 4.282, 22.835], [1.542, 6.778, 24.59], [8.546, 10.658, 23.131], [6.789, 6.814, 22.647], [1.541, 5.401, 23.125], [6.79, 4.287, 22.84], [-0.216, 6.811, 22.644], [6.074, 7.968, 17.849], [1.245, 3.207, 15.257], [5.061, 10.706, 21.052], [5.81, 2.683, 17.552], [6.357, 1.101, 16.351], [1.543, 9.218, 24.656], [3.168, 9.511, 19.408], [3.476, 0.867, 20.067], [8.611, 5.576, 21.041], [5.044, 6.778, 24.603], [7.927, 7.978, 20.08], [5.043, 9.22, 24.661], [8.186, 7.97, 17.992], [5.049, 10.654, 23.133], [6.801, 1.563, 22.649], [-0.074, 6.564, 20.476], [6.712, 9.52, 20.634], [5.042, 5.405, 23.13], [2.365, 7.45, 15.186], [8.541, 3.972, 24.657], [1.543, 1.529, 24.598], [6.795, 8.068, 24.231], [1.542, 3.97, 24.655], [4.815, 4.469, 18.177], [8.409, 10.669, 20.951], [-0.205, 9.538, 22.833], [8.54, 6.78, 24.6], [1.546, 10.654, 23.13], [4.007, 2.797, 16.076], [8.654, 10.728, 15.904], [1.842, 1.236, 17.269], [6.875, 10.29, 18.842], [9.128, 4.31, 17.582], [6.088, 2.563, 13.967], [4.989, 6.839, 15.499], [-0.424, 2.412, 19.594], [8.272, 1.001, 14.386], [0.823, 0.967, 13.436], [8.028, 7.321, 13.95], [1.481, 5.112, 13.267], [3.063, 6.617, 19.197], [2.303, 2.816, 16.638], [1.439, 8.839, 17.358], [7.352, 2.497, 18.765], [-0.365, 9.872, 15.413], [1.01, 8.576, 11.731], [2.051, 4.104, 17.877], [3.963, 1.934, 12.641]]}, "run_times": ["melt and quench of 2 cells with the learned potential PET-MAD, 64 runs (164 atoms): 1,806 to 5,911 s each on 4 vCPUs (AMD EPYC, Intel Xeon).", "r²SCAN relaxation, 127 runs (164 atoms): 127 to 850 s each on 16 vCPUs (AMD EPYC, Intel Xeon).", "HSE06 single point, 4 runs (164 atoms): 457 to 719 s each on 16 vCPUs (AMD EPYC)."]}